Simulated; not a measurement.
{"material": "amorphous Zr₅₅Co₄₅", "nominal_atomic_percent": {"Co": 45.0, "Zr": 55.0}, "how_its_cells_were_made": "The learned potential PET-OMat-S 1.0 cooled 4 melts of about 100 atoms (starting temperature 1800 to 2000 K) at 14 to 16 K/ps, with its pressure corrected to DFT's, to 45% of their starting temperature, and then to 300 K in a few ps. VASP, in r²SCAN at one k-point, with collinear spin from a ferromagnetic start, then relaxed each glass's atoms and volume at 0 K. So fast a quench leaves more disorder than a real glass has, and the composition may really crystallise or unmix.", "cell": "Number 3 of 4. One cell's values scatter about the glass's.", "atoms_in_the_cell": {"Co": 44, "Zr": 54}, "structure": {"method": "A learned potential's quench, relaxed in r²SCAN by VASP.", "cubic_cell_side_angstrom": 11.891, "positions_angstrom": {"Co": [[10.74, 8.07, 7.67], [9.87, 8.91, 10.0], [2.39, 1.57, 7.99], [6.68, 0.34, 5.21], [4.61, 9.4, 2.41], [9.36, 6.57, 2.96], [6.43, 7.68, 7.03], [4.35, 9.32, 5.99], [5.12, 5.73, 1.67], [5.9, 1.14, 2.85], [8.66, 5.37, 5.39], [10.99, 10.94, 8.46], [7.02, 4.34, 8.9], [11.61, 4.19, 10.22], [9.21, 10.83, 4.46], [7.78, 3.05, 1.3], [3.69, 4.64, 6.33], [7.41, 7.3, 4.52], [0.61, 0.46, 6.64], [0.67, 7.99, 1.13], [8.65, 8.98, 3.12], [9.02, 6.41, 10.82], [5.06, 7.32, 11.27], [0.39, 7.73, 5.68], [11.51, 0.74, 11.13], [1.33, 5.65, 5.6], [2.66, 4.1, 1.47], [2.09, 0.35, 0.04], [3.62, 2.09, 0.32], [9.36, 4.53, 9.46], [9.76, 2.55, 2.27], [10.86, 2.38, 6.11], [4.39, 0.15, 1.46], [1.11, 7.33, 7.93], [6.6, 2.1, 6.84], [0.48, 9.22, 9.05], [1.4, 11.15, 4.17], [5.56, 2.9, 10.85], [8.07, 10.12, 0.38], [0.37, 11.88, 1.78], [1.09, 3.9, 3.28], [6.63, 10.99, 10.04], [2.67, 0.84, 5.54], [6.98, 11.43, 7.79]], "Zr": [[9.74, 7.67, 5.27], [8.74, 9.58, 7.85], [6.19, 5.13, 6.19], [2.6, 8.11, 10.12], [4.2, 11.2, 4.23], [5.19, 9.41, 8.44], [6.9, 9.81, 5.55], [9.82, 8.07, 0.79], [9.13, 0.44, 6.64], [1.6, 11.53, 9.46], [3.93, 4.87, 11.23], [11.36, 2.01, 8.5], [1.57, 3.06, 5.88], [1.07, 5.44, 0.28], [2.32, 10.34, 1.65], [8.54, 6.52, 8.03], [9.72, 0.08, 1.49], [5.29, 6.29, 8.93], [5.07, 9.89, 0.01], [7.36, 5.03, 3.13], [0.08, 2.54, 1.22], [5.23, 3.29, 1.81], [3.31, 7.09, 6.75], [6.82, 0.84, 0.26], [4.68, 0.29, 7.15], [2.28, 10.16, 6.98], [2.16, 8.69, 4.24], [6.83, 7.68, 1.59], [10.52, 4.09, 4.22], [11.32, 9.67, 2.95], [0.14, 6.53, 3.17], [6.95, 10.73, 2.65], [11.85, 10.03, 11.5], [9.87, 5.03, 1.06], [11.23, 5.29, 7.11], [7.04, 5.0, 11.52], [4.46, 3.23, 8.28], [7.24, 1.79, 9.15], [4.4, 0.53, 10.22], [7.36, 8.36, 10.48], [1.9, 5.05, 8.63], [11.34, 10.18, 5.97], [4.79, 2.47, 5.01], [11.34, 0.94, 4.08], [3.3, 7.36, 1.45], [8.75, 3.49, 6.94], [3.22, 5.11, 3.87], [1.81, 2.57, 10.46], [11.39, 6.87, 10.03], [5.14, 7.54, 4.14], [2.5, 1.59, 2.86], [9.56, 2.6, 11.13], [8.09, 1.96, 4.06], [9.24, 11.5, 10.26]]}}, "density": {"method": "The volume that VASP's r²SCAN gave after the learned potential's quench.", "known_error": "Against 31 measured amorphous metals it was 3% high on average, and its root-mean-square error in a change was 9%.", "g_per_cm3": 7.43}}